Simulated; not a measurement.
{"step": "CH2C(C)N* → CH2CC* + N*", "face": "Al₃Ta(110)", "about": "Part of a network of reactions for the thermal atomic layer deposition of Al3Ta on itself. The slab was cut from the crystal at rev-vdW-DF2's lattice (a = 3.846, c = 8.550 Å), and is 8.1 Å thick, with its lowest 57% of atoms held and Al outermost. In rev-vdW-DF2 it had the lowest surface energy of 23 endings of 9 low-index faces that aren't polar, each in its smallest cell, at chemical potentials midway between those of the film's equilibria with its two neighbouring solids. In rev-vdW-DF2's tests of this slab with Cl, CO and an adatom, a finer k-mesh than the energies' moved an energy of adsorption by up to 0.01 eV (0.7%), a wider cell (where the site was the same) by 0.01 eV (0.6%), and more held layers by 0.04 eV (2.3%), where the percentages are of those energies' mean size.", "method": "Plane-wave PAW DFT in our DFT code. rev-vdW-DF2 made the structures and vibrations, from starts that learned potentials proposed, and r²SCAN+rVV10, optB88-vdW and RPBE are single points on those structures. optB88-vdW is close kin to rev-vdW-DF2, so their agreement shows little, and RPBE has no dispersion, so it binds large fragments too weakly. A star marks what is adsorbed. Each fragment is alone in its cell on a clean face, where a film that grows is crowded and rough. Energies are electronic, with no zero-point energy unless they say so. The slab is Al66Ta18, with its lowest 48 atoms held, in a cell of 1.40 nm² by 25 Å, with a dipole correction. Its k-mesh is 2×2 shifted for structures and 3×3 for energies, which are extrapolated from a Gaussian smearing of 0.2 eV. Each energy had a search for lower electronic states. rev-vdW-DF2's also tested for a magnet, and the other methods have spin only where it found one. Wavenumbers are with the slab held still, so by the reduced mass the stretch of a bond to one of its atoms is too low, by up to about half where that atom is much the lighter. Reactants and products are each at their lowest found, and apart, from runs that aren't among those timed here. Atoms count as bonded within 1.22 times the sum of their covalent radii plus 0.1 Å, and hollows of different stacking aren't told apart.", "search": "The learned potential PET-MAD began 18 scans and 40 guesses with the bonds half made, and refined the lowest, which it also tried at 24 other places. Another learned potential climbed from 32 copies of the lowest tops. DFT tried 1 of the lowest paths, and a lower one may exist. Moves between sites and conformers are taken to be faster than the step. One calculator jumped between all these structures, which is the likely cause of any warning on its trajectory's energy.", "known_errors": ["Against 15 barriers of small molecules on Ru, Rh, Ir and NiAl, derived from measurements (three are those of functionals that match molecular beams, one of them RPBE), the mean absolute error was 0.41 eV (46% of the mean size) in rev-vdW-DF2, 0.50 (55%) in r²SCAN+rVV10, 0.35 (39%) in optB88-vdW and 0.16 (18%) in RPBE. On average rev-vdW-DF2 put the 7 from the gas 0.56 eV (77%) too low, the 5 splittings on the surface 0.29 eV (31%) too low and the 3 recombinations 0.28 eV (22%) too high. In rev-vdW-DF2, 29 differences between them of over 0.2 eV (0.87 on average) were 58% off, and 86% had the right sign. So rev-vdW-DF2 missed our pass mark (0.2 eV and 25%, with differences under 50% off and 85% right in sign). RPBE met it. Trends between faces are barely tested. No measured case had a halogen, a precursor or a large ligand, or was on Mo or a silicide.", "A random 162 steps were searched again on PET-MAD alone, about three times as hard and from another seed. In rev-vdW-DF2 its top was over 0.1 eV lower (about 14% of a typical barrier) in 24, and that much higher in 11. Only 10 of the lower ones were converged saddles that lead to the products, and those were at most 0.5 eV lower.", "As a test of the program alone, VASP made r²SCAN+rVV10 single points on the same structures for 1099 steps of smaller fragments without spin. Its barriers differed from our DFT code's by a mean 0.004 eV (0.6% of their mean size), and by at most 0.03."], "outcome": "The top is a saddle that was converged on DFT's forces, with a negative curvature along its mode. DFT relaxations from its two sides gave the structures before and after it. Those could stop at 0.05 eV/Å, so either may be a shelf and no true minimum.", "top_above_the_reactants_eV": {"rev-vdW-DF2": 1.4, "r²SCAN+rVV10": 1.42, "optB88-vdW": 1.3, "RPBE": 1.36, "range": "0.12 eV, 9% of their mean size (0.12 eV without RPBE)"}, "reaction_energy_eV": {"rev-vdW-DF2": 0.41, "r²SCAN+rVV10": 0.41, "optB88-vdW": 0.4, "RPBE": 0.45, "range": "0.05 eV, 12% of their mean size (0.01 eV without RPBE)", "signs": "agree"}, "rates": {"about": "By transition-state theory, at kT/h over the highest in free energy of the top and the two sides, with no tunnelling, diffusion or count of equivalent paths. Where two fragments meet, a constant is per site, and is to be multiplied by both coverages. The adsorbate's atoms vibrate harmonically on a rigid slab, with imaginary modes and those under 50 cm⁻¹ raised to that, which understates the entropy of what is loosely bound.", "°C": [200, 300, 400], "forward": {"rev-vdW-DF2_zero_point_change_to_the_top_eV": -0.09, "rev-vdW-DF2_prefactor_over_the_top_at_300_°C_per_s": "3.0e+13", "log10_rate_constant_per_s": {"rev-vdW-DF2": [-0.6, 2.0, 3.8], "r²SCAN+rVV10": [-0.8, 1.8, 3.6], "optB88-vdW": [0.5, 2.8, 4.5], "RPBE": [-0.2, 2.3, 4.0], "range": [1.3, 1.0, 0.9], "range_without_RPBE": [1.3, 1.0, 0.9]}}, "backward": {"rev-vdW-DF2_zero_point_change_to_the_top_eV": -0.02, "rev-vdW-DF2_prefactor_over_the_top_at_300_°C_per_s": "3.3e+13", "log10_rate_constant_per_s": {"rev-vdW-DF2": [3.1, 5.0, 6.3], "r²SCAN+rVV10": [2.8, 4.7, 6.1], "optB88-vdW": [4.0, 5.7, 6.9], "RPBE": [3.9, 5.6, 6.9], "range": [1.2, 1.0, 0.8], "range_without_RPBE": [1.2, 1.0, 0.8]}}}, "in_rev-vdW-DF2": {"apart": {"CH2C(C)N*": "C to 2 Al and 1 Ta; N to 2 Al and 1 Ta", "CH2CC*": "C to 2 Al and 1 Ta; C to 1 Al and 1 Ta; C to 1 Al", "N*": "N to 2 Al and 1 Ta"}, "along_the_path": {"before": {"eV_against_the_top_on_the_structures_mesh": -1.39, "parting_C2–N6_Å": 1.45, "bonded": "C to 2 Al and 1 Ta; N to 2 Al and 1 Ta"}, "top": {"eV_against_the_top_on_the_structures_mesh": 0.0, "parting_C2–N6_Å": 2.3, "bonded": "C to 2 Al and 1 Ta; N to 2 Al and 1 Ta"}, "after": {"eV_against_the_top_on_the_structures_mesh": -0.45, "parting_C2–N6_Å": 3.95, "bonded": "C to 2 Al; N to 2 Al and 1 Ta"}}, "at_the_top": {"bonds_to_the_slab_Å": {"C1–Al(s)": [1.95, 1.95], "C1–Ta(s)": [2.47], "N6–Al(s)": [1.8, 1.8], "N6–Ta(s)": [2.31]}, "own_bonds_Å": {"C1–C2": 1.33, "C2–C3": 1.32, "C3–H4": 1.09, "C3–H5": 1.09}, "bader_charge_e": -3.45, "bader_charges_e": {"C1": -1.4, "C2": -0.24, "C3": 0.03, "H4": 0.07, "H5": 0.05, "N6": -1.97}, "work_function_eV": {"clean": 4.01, "with_it": 4.08}, "d_band_centre_of_the_bonded_atoms_when_clean_eV": 0.47, "largest_move_of_a_slab_atom_Å": 0.21, "wavenumbers_cm-1": "302i 41 156 258 309 341 365 422 483 616 701 729 909 1117 1349 1792 3041 3160", "structure_Å": "C1 0.00 0.00 0.94; C2 0.00 0.88 1.94; C3 0.01 1.42 3.15; H4 0.01 2.50 3.31; H5 0.02 0.75 4.01; N6 0.00 2.82 0.70; Ta(s) 0.00 1.38 -1.11; Al(s) 1.52 -0.86 0.08; Al(s) -1.52 -0.86 0.08; Al(s) -1.53 3.56 0.10; Al(s) 1.52 3.56 0.10"}}, "run_times": ["a search for a fragment's poses with the learned potential PET-MAD (90 atoms): 491 s on 16 vCPUs (AMD EPYC).", "a search for a step's saddles with the learned potential PET-MAD (90 atoms): 1,119 s on 16 vCPUs (AMD EPYC).", "rev-vdW-DF2 search for a saddle and its ends in our DFT code, with the learned potential PET-MAD choosing the steps (90 atoms): 382 s on 16 vCPUs (AMD EPYC).", "rev-vdW-DF2 relaxation of a slab in our DFT code (84 atoms): 35 s on 16 vCPUs (AMD EPYC).", "rev-vdW-DF2 single point on a slab in our DFT code, with a search for lower electronic states, 3 runs (84 to 90 atoms): 18 to 333 s each on 16 vCPUs (AMD EPYC, Intel Xeon).", "r²SCAN+rVV10 single point on a slab in our DFT code, with a search for lower electronic states, 2 runs (84 to 90 atoms): 126 to 158 s each on 16 vCPUs (AMD EPYC).", "optB88-vdW single point on a slab in our DFT code, with a search for lower electronic states, 2 runs (84 to 90 atoms): 29 to 57 s each on 16 vCPUs (AMD EPYC).", "RPBE single point on a slab in our DFT code, with a search for lower electronic states, 2 runs (84 to 90 atoms): 28 to 47 s each on 16 vCPUs (AMD EPYC).", "searches for saddles and their ends with a learned potential, and not DFT (90 atoms): 29 s on one shared H100.", "rev-vdW-DF2 force constants of an adsorbate by finite differences in our DFT code (90 atoms): 1,860 s on 16 vCPUs (Intel Xeon)."]}